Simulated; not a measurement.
{"material": "Al0.67Sc0.33N with compensating vacancies on 2.08% of the cation sites and compensating vacancies on 2.08% of the N sites, stress-free", "series": ["Wurtzites with 1 anion vacancy and 1 cation vacancy, in a cell of 48 formula units, stress-free: the host changes", "Al0.67Sc0.33N with n anion vacancies and n cation vacancies, in a cell of 48 formula units, stress-free: the number n changes"], "method": "Plane-wave PAW DFT in our DFT code, with static nuclei, in a neutral periodic cell of 48 formula units, Al31Sc16N47. Structures were searched with the learned potential PET-MAD, which also proposed the steps, and relaxed on r²SCAN+rVV10's forces at the k-point (¼, ¼, ¼). Values in r²SCAN, PBEsol and LDA are each relaxed again in that functional, on its own lattice, and HSE06's are single points on the r²SCAN+rVV10 structures. Energies, gaps and charges are taken on four k-points that include Γ, after a search for lower electronic states, which also tries spin in the main method, and in the others if the gap is narrow. A gap is between the last filled and the first empty level there, a defect's included. The smooth cutoff is centred at 570 eV, or 510 eV in HSE06. The cell's size and c/a are free, and it keeps its hexagonal or cubic shape. The cations are in one fixed quasi-random arrangement. Coordinations are Hoppe's effective ones, with their weighted bond lengths. PET-MAD tried each compensating vacancy or guest anion on each site in turn, separately in each stress-free phase. The layered structure is the wurtzite's own cell, relaxed with each column's mean buckling held at zero, so it needn't be a minimum. Rock salt and zinc blende have a quasi-random arrangement of their own. Two cells' levels are lined up by the mean electrostatic potential at their N atoms. There is no vibrational, surface or interface energy.", "known_errors": ["The checks against measurements give mean differences, for r²SCAN+rVV10 unless another method is named. Our marks were set beforehand. A value's is in brackets, and changes between compositions or stresses have to be within 50% of their size, with 80% going the right way.", "The lattice constant a, against AlScN and GaScN films: 0.8% off on 13 values (mark 1%); the changes are 31% off; 9 of 9 go the right way. This met our marks.", "The ratio c/a, against AlScN, AlBN, GaScN and ZnMgO films: 0.9% off on 20 values (mark 1.5%); the changes are 33% off; 12 of 12 go the right way. This met our marks.", "The HSE06 gap, against AlScN, AlBN, AlYN and ZnMgO films: 12% off on 13 values (mark 10%); the changes are 39% off; 7 of 8 go the right way. This missed our marks.", "The dopant's share past which rock salt is lower than wurtzite, against where it first appears in films: 33% off on 4 values (mark 25%). This missed our marks. It's 49% against 35 to 40% in AlScN, 37% against 58% in ZnMgO, and 19% against 30% in AlCrN.", "Other dopants weren't checked, nor the effects of vacancies or strain.", "VASP's r²SCAN+rVV10 differs by 1% on 7 energies (of 339 meV per formula unit on average).", "In undoped crystals, on 33 energies (of 350 meV per formula unit on average), the differences from the RPA are 3% for r²SCAN+rVV10, 5% for r²SCAN, 9% for PBEsol, 6% for LDA and 4% for HSE06.", "A doped cell's stress-free phases are searched twice, the second time harder. So a lower form may remain.", "Another quasi-random arrangement of the dopants changed 36 energies between phases by 5% on average, and 27 meV per formula unit at most."], "energy_over_the_wurtzite_phase_meV_per_formula_unit": {"layered hexagonal (held flat)": {"r²SCAN+rVV10": 51.9, "r²SCAN": 62.0, "PBEsol": 22.2, "LDA": 13.0, "HSE06": 52.2, "methods_agree_on_the_sign": "yes"}, "rock salt": {"r²SCAN+rVV10": 60.8, "r²SCAN": 103.9, "PBEsol": -6.7, "LDA": -30.0, "HSE06": 70.8, "methods_agree_on_the_sign": "no"}, "zinc blende": {"r²SCAN+rVV10": 133.8, "r²SCAN": 132.4, "PBEsol": 128.3, "LDA": 133.7, "HSE06": 139.4, "methods_agree_on_the_sign": "yes"}}, "lowest_of_these": {"r²SCAN+rVV10": "wurtzite", "r²SCAN": "wurtzite", "PBEsol": "rock salt", "LDA": "rock salt", "HSE06": "wurtzite"}, "changes": {"from": "AlN with Sc on 33.3% of the cation sites, stress-free", "the layered hexagonal (held flat) phase's energy over the wurtzite phase's, in meV per formula unit": {"r²SCAN+rVV10": -23.7, "r²SCAN": -24.3, "PBEsol": -18.5, "LDA": -18.0, "HSE06": -21.9, "methods_agree_on_the_sign": "yes"}, "the rock salt phase's energy over the wurtzite phase's, in meV per formula unit": {"r²SCAN+rVV10": -41.1, "r²SCAN": -43.5, "PBEsol": -33.1, "LDA": -33.3, "HSE06": -38.2, "methods_agree_on_the_sign": "yes"}, "the zinc blende phase's energy over the wurtzite phase's, in meV per formula unit": {"r²SCAN+rVV10": 30.2, "r²SCAN": 30.3, "PBEsol": 29.4, "LDA": 30.5, "HSE06": 32.5, "methods_agree_on_the_sign": "yes"}, "the wurtzite phase's gap, in eV": {"r²SCAN+rVV10": -2.06, "r²SCAN": -2.05, "PBEsol": -1.77, "LDA": -1.74, "HSE06": -2.21, "methods_agree_on_the_sign": "yes"}, "the wurtzite phase's last filled and first empty levels, in eV": {"HSE06": [0.71, -1.5]}}, "phases": {"wurtzite": {"search": "PET-MAD relaxed 171 starts, of which 162 kept this phase, and r²SCAN+rVV10 refined 5.", "r²SCAN+rVV10": {"a_A": 3.278, "c_A": 4.961, "c_over_a": 1.513, "mean_u": 0.4056, "least_and_most_buckling_of_a_column_A": [0.02, 0.63], "volume_per_cation_site_A3": 23.09, "by_element": {"Al": {"coordination": 3.9, "bond_A": 1.9, "bader_charge_e": 2.49}, "Sc": {"coordination": 4.0, "bond_A": 2.081, "bader_charge_e": 1.89}, "N": {"coordination": 3.7, "bond_A": 1.941, "bader_charge_e": -2.29}}}, "r²SCAN": {"a_A": 3.28, "c_A": 4.981}, "PBEsol": {"a_A": 3.287, "c_A": 4.933}, "LDA": {"a_A": 3.264, "c_A": 4.873}, "gap_eV": {"r²SCAN+rVV10": 1.64, "r²SCAN": 1.7, "PBEsol": 1.42, "LDA": 1.4, "HSE06": 2.37}, "lowest_sites_found": [{"what": "cation vacancy", "bonded_sites": ["N", "N", "N", "vacancy"], "nearest_vacancy_A": 2.0}, {"what": "anion vacancy", "bonded_sites": ["Al", "Al", "Sc", "vacancy"], "nearest_vacancy_A": 2.0}]}, "layered hexagonal (held flat)": {"r²SCAN+rVV10": {"a_A": 3.432, "c_A": 4.293, "c_over_a": 1.251, "mean_u": 0.5, "least_and_most_buckling_of_a_column_A": [0.0, 0.0], "volume_per_cation_site_A3": 21.9, "by_element": {"Al": {"coordination": 4.4, "bond_A": 1.962, "bader_charge_e": 2.51}, "Sc": {"coordination": 4.7, "bond_A": 2.109, "bader_charge_e": 1.88}, "N": {"coordination": 4.4, "bond_A": 2.002, "bader_charge_e": -2.29}}}, "r²SCAN": {"a_A": 3.437, "c_A": 4.3}, "PBEsol": {"a_A": 3.437, "c_A": 4.282}, "LDA": {"a_A": 3.411, "c_A": 4.24}, "gap_eV": {"r²SCAN+rVV10": 1.35, "r²SCAN": 1.41, "PBEsol": 1.02, "LDA": 1.02, "HSE06": 2.03}, "last_filled_and_first_empty_levels'_shifts_from_the_wurtzite_phase_eV": {"HSE06": [0.55, 0.2]}}, "rock salt": {"search": "PET-MAD relaxed 171 starts, of which 171 kept this phase, and r²SCAN+rVV10 refined 7.", "r²SCAN+rVV10": {"a_A": 4.224, "volume_per_cation_site_A3": 18.85, "by_element": {"Al": {"coordination": 5.5, "bond_A": 2.05, "bader_charge_e": 2.52}, "Sc": {"coordination": 5.8, "bond_A": 2.166, "bader_charge_e": 1.9}, "N": {"coordination": 5.6, "bond_A": 2.085, "bader_charge_e": -2.31}}}, "r²SCAN": {"a_A": 4.231}, "PBEsol": {"a_A": 4.222}, "LDA": {"a_A": 4.187}, "gap_eV": {"r²SCAN+rVV10": 1.84, "r²SCAN": 1.86, "PBEsol": 1.36, "LDA": 1.29, "HSE06": 2.62}, "last_filled_and_first_empty_levels'_shifts_from_the_wurtzite_phase_eV": {"HSE06": [0.35, 0.6]}, "lowest_sites_found": [{"what": "cation vacancy", "bonded_sites": ["N", "N", "N", "N", "N", "vacancy"], "nearest_vacancy_A": 2.1}, {"what": "anion vacancy", "bonded_sites": ["Al", "Al", "Al", "Al", "Al", "vacancy"], "nearest_vacancy_A": 2.1}]}, "zinc blende": {"search": "PET-MAD relaxed 171 starts, of which 171 kept this phase, and r²SCAN+rVV10 refined 17.", "r²SCAN+rVV10": {"a_A": 4.538, "volume_per_cation_site_A3": 23.36, "by_element": {"Al": {"coordination": 3.9, "bond_A": 1.901, "bader_charge_e": 2.48}, "Sc": {"coordination": 3.9, "bond_A": 2.075, "bader_charge_e": 1.87}, "N": {"coordination": 3.7, "bond_A": 1.942, "bader_charge_e": -2.27}}}, "r²SCAN": {"a_A": 4.545}, "PBEsol": {"a_A": 4.54}, "LDA": {"a_A": 4.502}, "gap_eV": {"r²SCAN+rVV10": 0.9, "r²SCAN": 0.95, "PBEsol": 0.66, "LDA": 0.65, "HSE06": 1.54}, "last_filled_and_first_empty_levels'_shifts_from_the_wurtzite_phase_eV": {"HSE06": [0.51, -0.32]}, "lowest_sites_found": [{"what": "cation vacancy", "bonded_sites": ["N", "N", "N", "vacancy"], "nearest_vacancy_A": 2.0}, {"what": "anion vacancy", "bonded_sites": ["Al", "Al", "Sc", "vacancy"], "nearest_vacancy_A": 2.0}]}}, "r²SCAN+rVV10_structure_of_the_wurtzite_phase": {"cell_A": [[9.835, 0.0, 0.0], [0.0, 11.357, 0.0], [0.0, 0.0, 9.921]], "fractional_positions": {"Al": "0.0008 0.0102 0.0024; 0.1666 0.2480 0.9240; 0.9634 0.1413 0.2725; 0.9951 0.0017 0.5103; 0.1569 0.2531 0.5172; 0.9864 0.1659 0.7531; 0.1616 0.4240 0.7516; 0.9957 0.6683 0.2617; 0.1593 0.9183 0.2577; 0.9905 0.4956 0.5092; 0.9958 0.6702 0.7480; 0.1655 0.9225 0.7522; 0.5115 0.4097 0.2615; 0.5093 0.2497 0.4989; 0.3411 0.4969 0.0101; 0.5043 0.7483 0.9999; 0.5101 0.9163 0.2580; 0.5141 0.7533 0.5078; 0.5030 0.9128 0.7478; 0.8332 0.2467 0.0025; 0.6658 0.1612 0.2597; 0.6738 0.9982 0.5079; 0.8285 0.2513 0.5093; 0.6755 0.1646 0.7525; 0.8309 0.4144 0.7559; 0.6596 0.4999 0.0013; 0.8346 0.9154 0.2600; 0.6765 0.5032 0.5095; 0.8317 0.7507 0.5100; 0.6736 0.6685 0.7534; 0.8388 0.9209 0.7509", "Sc": "0.1640 0.4037 0.2384; 0.9972 0.4985 0.9883; 0.1620 0.7573 0.0005; 0.1614 0.7547 0.4949; 0.3329 0.0032 0.0164; 0.5004 0.2534 0.0086; 0.3361 0.0076 0.4629; 0.3421 0.1594 0.7202; 0.5055 0.4177 0.7407; 0.3399 0.6744 0.2413; 0.3322 0.4946 0.4847; 0.3358 0.6703 0.7484; 0.6692 0.9996 0.9947; 0.8288 0.4124 0.2480; 0.8336 0.7560 0.9935; 0.6723 0.6694 0.2515", "N": "0.9981 0.9997 0.1965; 0.9956 0.1675 0.4526; 0.1429 0.4069 0.4466; 0.9995 0.0066 0.6979; 0.1444 0.2587 0.7171; 0.9983 0.1722 0.9464; 0.1811 0.4103 0.9546; 0.0029 0.5101 0.1975; 0.1512 0.7551 0.2168; 0.9834 0.6562 0.4545; 0.1461 0.9281 0.4452; 0.9962 0.5009 0.7083; 0.1536 0.7584 0.7086; 0.9990 0.6671 0.9354; 0.1558 0.9315 0.9440; 0.3340 0.9768 0.2270; 0.5260 0.2562 0.2114; 0.3285 0.1889 0.4963; 0.5211 0.4143 0.4572; 0.3359 0.9795 0.6904; 0.5250 0.2443 0.6926; 0.3256 0.1708 0.9392; 0.4986 0.4278 0.9485; 0.3428 0.4870 0.2116; 0.5114 0.7637 0.1880; 0.3500 0.6762 0.4555; 0.5243 0.9110 0.4481; 0.3180 0.4955 0.6927; 0.5186 0.7521 0.6973; 0.3408 0.6600 0.9693; 0.4979 0.9044 0.9384; 0.6735 0.9997 0.2072; 0.8389 0.2345 0.1946; 0.6742 0.1616 0.4517; 0.8316 0.4129 0.4587; 0.6721 0.9997 0.7024; 0.8336 0.2511 0.6985; 0.6784 0.1715 0.9409; 0.8175 0.4082 0.9507; 0.6569 0.4982 0.1918; 0.8477 0.7595 0.2032; 0.6730 0.6660 0.4607; 0.8372 0.9168 0.4540; 0.6852 0.5090 0.6988; 0.8349 0.7557 0.7041; 0.6594 0.6602 0.9461; 0.8499 0.9289 0.9389"}}, "run_times": ["one phase's search with PET-MAD, and its r²SCAN+rVV10 relaxations in our DFT code, 6 runs (94 atoms): 533 to 3,149 s each on 8 vCPUs (Intel Xeon).", "one route's r²SCAN+rVV10 relaxations and elastic bands in our DFT code, with starts and steps from PET-MAD (94 atoms): 1,472 s on 8 vCPUs (Intel Xeon).", "r²SCAN+rVV10 single points in our DFT code, with a search for lower electronic states and Bader charges (94 atoms): 747 s on 8 vCPUs (Intel Xeon).", "the phases, bands and saddle relaxed again in r²SCAN, in our DFT code, with steps from PET-MAD (94 atoms): 805 s on 8 vCPUs (Intel Xeon).", "r²SCAN single points in our DFT code, with a search for lower electronic states (94 atoms): 399 s on 8 vCPUs (Intel Xeon).", "the phases, bands and saddle relaxed again in PBEsol, in our DFT code, with steps from PET-MAD (94 atoms): 1,063 s on 8 vCPUs (Intel Xeon).", "PBEsol single points in our DFT code, with a search for lower electronic states (94 atoms): 322 s on 8 vCPUs (Intel Xeon).", "the phases, bands and saddle relaxed again in LDA, in our DFT code, with steps from PET-MAD (94 atoms): 523 s on 8 vCPUs (Intel Xeon).", "LDA single points in our DFT code, with a search for lower electronic states (94 atoms): 179 s on 8 vCPUs (Intel Xeon).", "HSE06 single points in our DFT code, with a search for lower electronic states (94 atoms): 7,691 s on 16 vCPUs (Intel Xeon)."]}